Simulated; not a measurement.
{"formula": "RbAl(SeO4)2", "space_group": "P-3", "property": "effective masses", "method": {"name": "r²SCAN without spin–orbit coupling or phonons, as the bare bands' conductivity masses, averaged over each edge's carriers at 300 K", "program": "The DFT code and BoltzTraP2 26.3.1", "known_error": "We have no test on bands as narrow as its holes', whose masses depend strongly on the functional, and whose real carriers often hop as small polarons, while in our tests the electrons' masses of 12 semiconductors were 8% off HSE06's."}, "notes": ["A carrier's mass is the harmonic mean over directions.", "The distance to the next band is the least at one k-point, among the states within 0.1 eV of the edge.", "The remaining notes are on the crystal's structure and ground state.", "The gap in r²SCAN is typically 20 to 30% too narrow, by our tests."], "structure": {"cell": {"a": 4.912, "c": 8.553}, "sites": [["Rb", "1a", 0, 0, 0], ["Al", "1b", 0, 0, 0.5], ["Se", "2d", "1/3", "2/3", 0.3068], ["O", "2d", "1/3", "2/3", 0.1178], ["O", "6g", 0.0402, 0.3277, 0.3685]], "relaxed_in": "r²SCAN", "starting_structure": "a calculated one from the Alexandria database"}, "values": {"electron_mass_mₑ": 0.65, "electron_masses_by_direction_mₑ": {"in the ab plane": 0.6, "along c": 0.78}, "electron_density_of_states_mass_mₑ": 0.63, "effective_density_of_conduction_states_at_300_K_per_cm3": 1.3e+19, "conduction_bottom_at": "Γ", "distance_to_the_next_conduction_band_eV": 0.9, "hole_mass_mₑ": 4.0, "hole_masses_by_direction_mₑ": {"in the ab plane": 4.5, "along c": 3.2}, "hole_density_of_states_mass_mₑ": 5.9, "effective_density_of_valence_states_at_300_K_per_cm3": 3.6e+20, "valence_top_at": "A", "distance_to_the_next_valence_band_eV": 0.0}, "ground_state": {"method": "r²SCAN", "program": "dft", "energy_above_hull_meV_per_atom": 0, "magnetic_order": "none"}, "notes_on_the_results": {"notes": ["Two bands meet at the valence top, to within 5 meV."]}, "run_times": {"this_property": ["r²SCAN single point with band energies, 2 runs (12 atoms, 75 k-points): 14 s (bands at 60 k-points) and 15 s (bands at 68 k-points) on 4 vCPUs (Intel Xeon).", "r²SCAN single point with band energies, 3 runs (12 atoms, 75 k-points): from 7 s (bands at 172 k-points) to 17 s (bands at 320 k-points) on 16 vCPUs (Intel Xeon), summing to 35 s.", "BoltzTraP2, band interpolation and Boltzmann transport (12 atoms, 5 bands, 264 irreducible k-points): 9 s on 4 vCPUs (AMD EPYC).", "Together these used 12 vCPU-minutes."]}}